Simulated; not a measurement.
{"formula": "AgMg2AlSe4", "space_group": "I-42m", "property": "barrier to an ion's migration", "of": {"ion": "Ag", "charge": 1, "mechanism": "vacancy", "path": "the easiest"}, "method": {"name": "HSE06 in a supercell, on paths from nudged elastic bands in the learned potential PET-MAD", "program": "The DFT code, with UPET 0.3.1 and ASE 3.30 for the paths", "known_error": "In our tests on 21 barriers of charged defects in insulators, nearly all of them vacancies, HSE06 missed the measured one by 0.16 eV on average and was too low in 17, where r²SCAN missed by 0.13 eV."}, "notes": ["The barrier is the least energy, above the lowest form of one isolated vacancy, at which the hops that were found join into an endless path. The energy to make the vacancy, its binding to other defects, and zero-point motion are left out.", "The supercell has 64 atoms and repeats every 11.9 Å, with the crystal's lattice held. The vacancy is made by removing Ag⁺, against a uniform background charge, so no polaron goes with it. The lattice is r²SCAN+rVV10's, and HSE06's own could give another barrier. Nothing is added to HSE06 for the dispersion forces that the ground state's method has. The potential has no notion of charge, so its own energies may be those of another charge.", "The potential's own figures and the size corrections come from structures that the learned potential PET-MAD relaxed and DFT didn't. The potential was trained on r²SCAN, and has no notion of charge.", "Each energy has its own size correction, for the strain between the defect and its periodic copies, which the potential finds in a cell of 320 atoms. By a sum over point charges, the charge's interaction with its copies makes the barrier too high by about 0.5 eV divided by the static permittivity, which wasn't calculated.", "HSE06 samples the supercell's whole zone with one special k-point.", "The search follows a limited number of forms and hops, and can miss a lower path.", "Fixed settings of the search for hops, unless a run says otherwise: BFGS relaxes the defect's forms to 0.015 eV/Å or for 150 steps, whichever comes first. Each hop is first relaxed halfway along, in up to 5 of the roomiest ways past the atoms in between. Only hops that may bear on a barrier, and a few more, get a band, by one of those ways. Another way gets one only if its middle lies below that band's top, so a lower way can be missed. A band starts with 5 to 9 images between its ends, and has springs of 1 eV/Å² and the improved tangent. FIRE moves it to 0.3 eV/Å or for 25 steps, and then, with its top image climbing and looser limits for the others, to 0.04 eV/Å or for 80 steps. A band that passes a resting place is split there. A top image that hasn't settled is then moved on its own, by BFGS. A hop is given up if its ends relax to other places, if over 0.12 eV/Å is left on its top image, or if an atom jumps over 2.2 Å between images. In a larger cell BFGS relaxes each form and saddle to 0.01 eV/Å or for 110 steps, with a saddle kept from moving along its unstable mode, or along its band if none is found. It counts as lost there if its fastest atom's distance to one of its 4 nearest neighbours changes by over 0.3 Å. Any band still running 120 minutes into the search is stopped, and so is any relaxation at 180 minutes.", "Fixed settings of the denser bands in PET-MAD: up to 12 hops that still have no saddle, and may decide the easiest path or the barrier that was asked for, get such bands from two starts, and keep the lower. Those have 7 to 35 images between their ends, whatever number the run has set, and springs of 5 eV/Å². FIRE moves them whole for up to 250 steps, and only then do their top images climb, by BFGS. They are given up 220 minutes into the search, and in this potential the search's other two limits on time are 180 minutes longer than usual.", "Fixed settings of DFT's correction of a hop: it takes up to 10 quasi-Newton steps, which start from the potential's force constants and move no atom over 0.2 Å. They end once the next is predicted to change the energy by under 0.02 eV, or 0.06 after the last that is allowed, and that change is added. A saddle whose first forces reach 0.15 eV/Å (rms) is also tested by a step off it, if any step is left. HSE06 takes its own such steps after the semilocal functional's, from that one's geometry and force constants wherever it has settled the cell.", "The remaining notes are on the crystal's structure and ground state.", "r²SCAN+rVV10 puts Cu's and Ag's filled d levels too high, so such a compound's gap is typically 0.6 to 1.1 eV too narrow, and can close."], "structure": {"cell": {"a": 5.972, "c": 11.287}, "sites": [["Ag", "2a", 0, 0, 0], ["Mg", "4d", 0, 0.5, 0.25], ["Al", "2b", 0, 0, 0.5], ["Se", "8i", 0.2305, 0.2305, 0.3775]], "relaxed_in": "r²SCAN+rVV10", "starting_structure": "a calculated one from the Alexandria database"}, "values": {"barrier_eV": 1.19, "path_crosses_the_crystal": "in the ab plane", "hops_calculated_in_DFT": [{"between": "two Ag sites", "length_Å": 5.97, "direction": "along a", "saddle_above_the_lowest_form_eV": 1.19}], "neighbours_of_the_moving_ion": {"at_the_limiting_saddle": "4 Se at 2.62 Å and 2 Mg at 2.94 Å", "nearest_other_atom_there": "Al at 3.09 Å", "nearest_Se_there_had_they_not_moved": "2.51 to 2.55 Å", "nearest_Se_when_it_is_on_its_lattice_site": "4 at 2.66 Å"}, "size_correction_in_the_barrier_eV": -0.08, "by_the_learned_potential_alone": {"barrier_eV": 1.26, "energies_along_the_limiting_hop_without_size_correction_eV": [0.0, 0.17, 0.55, 0.95, 1.24, 1.34, 1.25, 0.97, 0.57, 0.18, 0.0], "limiting_hop_bows_by_Å": 0.0}}, "ground_state": {"method": "r²SCAN+rVV10", "program": "dft", "energy_above_hull_meV_per_atom": 10, "magnetic_order": "none"}, "notes_on_the_results": {"notes": ["For the vacancy, DFT's energy is that of a structure which the potential relaxed and DFT didn't, since DFT's forces on it were already small.", "For comparison, r²SCAN+rVV10 by the DFT code puts the limiting saddle 1.19 eV above the same form of the vacancy, with the same correction for the cell's size, where HSE06 has 1.19. r²SCAN+rVV10's forces were already small for the vacancy and the saddle, which it left as the potential had relaxed them.", "On the vacancy as the potential had relaxed it, HSE06 found forces of 0.04 eV/Å (rms), for which the change from relaxing, under 0.02 eV, was only estimated. On the saddle as the potential had relaxed it, HSE06 found forces of 0.05 eV/Å (rms), and took 1 step, which moved atoms by up to 0.07 Å.", "Of 3 candidate hops, the potential has a finished band for each. With no correction for the cell's size, it has the limiting hop's top at 1.34 eV. The lowest hops that this calculation left to the potential are one of 8.45 Å along ⟨110⟩, with its top at 1.61 eV by a path that bows 2.7 Å; one of 7.05 Å along ⟨111⟩, at 1.80 eV by a path that bows 3.4 Å.", "HSE06's barrier was sought only for the easiest path. In the semilocal functional, the easiest path takes 1.19 eV, and joining hops into one network in all three directions takes 1.71 eV, by a calculation that rests partly on structures which only the potential relaxed. As the potential relaxes it, the path of the 1.71 eV hop bows 3.4 Å, so there may be other ways between its ends, which weren't followed.", "In the supercell the potential has 1.34 eV for the saddle that limits its own easiest path, and on the same structures, with no atom moved, a second potential, PET-OMat, has 1.24 eV."]}, "run_times": {"this_property": ["HSE06 single point, 4 runs: from 12 s (8 atoms, 32 k-points) to 91 s (63 atoms, 1 k-point, charged cell) on 16 vCPUs (AMD EPYC), summing to 4.2 min.", "r²SCAN+rVV10 single point (8 atoms, 32 k-points): 6 s on 4 vCPUs (Intel Xeon 6975P-C).", "The learned potential PET-MAD, relaxations and nudged elastic bands for a vacancy's hops, then single points of the smaller cell in PET-OMat (63 atoms, at least 3 paths, minima and saddles relaxed again with 319 atoms): 21 min on 16 vCPUs (AMD EPYC).", "The learned potential PET-MAD, finite-difference Hessian to precondition DFT's steps, 2 runs (63 atoms): 51 to 53 s each on 4 vCPUs (AMD EPYC).", "r²SCAN+rVV10 single point, 2 runs (63 atoms, 1 k-point, charged cell): 38 to 41 s each on 4 vCPUs (AMD EPYC).", "Together these used 7.0 vCPU-hours."]}}